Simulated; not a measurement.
{"formula": "ZrTiMn11", "space_group": "Cm", "property": "Bader charges", "method": {"name": "r²SCAN, with Bader's analysis of the density", "program": "our DFT code", "known_error": "In our tests on over 100 crystals, our DFT code's and VASP's mean charges of an element differed by 0.01 e in the median, and by about 0.3 e at most, in perchlorates, where our DFT code's match a calculation with all the electrons."}, "notes": ["Sites are numbered by element in the order of the structure's list, and are given only where an element's atoms differ by 0.05 e or more.", "A Bader charge is not an oxidation state: in a salt it's usually smaller, and in an alloy it also counts how the atoms share the space.", "Our own script averages the atoms' charges, and gives any maximum of the density on a bond between two like atoms of a non-metal or metalloid to those atoms.", "Electrons between the atoms, as in an electride, count as an atom's unless the density has a maximum there.", "The remaining notes are on the crystal's structure and ground state.", "A non-collinear magnetic order, of which none was calculated, may be lower.", "r²SCAN can give a metal moments that are too large, or that the real one lacks, and can choose the wrong order.", "r²SCAN's large moments on Mn made several metals' volumes over 5% too large in our tests."], "caution": "The crystal's structure or ground state is in some doubt; see the notes after the results.", "values": {"mean_charges_e": {"Zr": 1.4, "Ti": 1.03, "Mn": -0.22}, "charges_of_unlike_sites_e": {"Mn1": -0.31, "Mn2": -0.13, "Mn3": -0.14, "Mn4": -0.25, "Mn5": -0.43, "Mn6": -0.05, "Mn7": -0.2}, "mean_basin_volumes_Å3": {"Zr": 16.4, "Ti": 12.0, "Mn": 15.4}}, "structure": {"cell": {"a": 10.101, "b": 8.964, "c": 5.024, "beta": 119.51}, "sites": [["Zr", "2a", 0, 0, 0], ["Ti", "2a", 0.3535, 0, 0.3569], ["Mn", "2a", 0.1972, 0, 0.7028], ["Mn", "2a", 0.6399, 0, 0.6924], ["Mn", "2a", 0.7551, 0, 0.2871], ["Mn", "4b", 0.223, 0.2569, 0.4838], ["Mn", "4b", 0.2272, 0.2386, 0.9921], ["Mn", "4b", 0.4727, 0.1516, 0.9331], ["Mn", "4b", 0.4763, 0.3013, 0.4516]], "relaxed_in": "r²SCAN", "starting_structure": "a calculated one, made by putting other elements into a structure from the Materials Project or the Crystallography Open Database and relaxing it with the learned potential PET-OMat"}, "ground_state": {"method": "r²SCAN", "program": "our DFT code", "energy_above_hull_meV_per_atom": 72, "magnetic_order": "antiferromagnetic", "kind_of_order_is_decided_in_this_method": false}, "notes_on_the_results": {"notes": ["The remaining notes are on the crystal's structure and ground state.", "The crystal's relaxation began in space group Imm2 with 13 atoms in the primitive cell, and didn't keep that symmetry.", "The magnetic order is undecided, since the lowest states are too close to rank with confidence."]}, "run_times": {"this_property": ["Our DFT code, r²SCAN single point with Bader charges (26 atoms, 224 k-points, spin-polarised): 6.0 min on 16 vCPUs (AMD EPYC)."]}}